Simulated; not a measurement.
{"material": "amorphous SiO₂/largely crystalline HfO₂ with an oxide layer of 75% Ba and 25% Eu", "family": "dipole layers between amorphous silica and largely crystalline hafnia", "design": {"dopant": "Eu", "codopant": "Ba", "share": 75}, "added_cations_1e14_per_cm2": {"Ba": 5.44, "Eu": 1.81}, "method": "Learned potentials made this structure. NEP89 quenched the two films, and PET-MAD relaxed them, and then, with every mass set to 25 u, melted the middle of the stack at 5000 K, held it at 3200 K for 4.5 ps, cooled it to 1400 K in 9 ps and then to 100 K, and relaxed it. r²SCAN in VASP at 420 eV (PAW, Γ point, dipole correction) then relaxed it for up to 12 steps, towards 0.12 eV/Å. Atoms tagged 0 stayed where the potentials put them, and those tagged 2 moved as one body. A threshold shift is the vacuum step of a blank, which is the same stack with a layer of HfO₂, less this stack's. The learned potential is poor for open 4f shells, so it melted Y in place of Eu, and only the DFT relaxation tells the two apart. There Eu is trivalent, with its 4f electrons held in the core, so their levels are left out of the gap. Our DFT code has no PAW file of Eu, Gd or Yb with 4f in the core, so VASP calculated these cells. The undoped ones are our DFT code's.", "check_against_measurements": "This method missed its check: for six elements, differences between mean shifts were 0.32 V off, where 0.25 was allowed and predicting no change gives 0.44. That supports a large change's direction, and not its size. The other quantities are unchecked. No measured shift was compared for Ba. No measured shift was compared for Eu.", "limits": "There is no silicon channel, gate metal or fixed charge, and the layer was put at the interface by hand. The potentials have no explicit long-range electrostatics. PET-MAD's energies favour large dipoles more than r²SCAN's do, so it probably exaggerates differences between layers. The slab's free faces can set its gap. The melt's height is fixed by an assumed volume for each oxide, which the added thickness mostly repeats.", "note": "This is one small glass. Its step scatters from glass to glass by 0.6 to 1.2 V, depending on the layer, so only the mean of many is a prediction. A state's shares are of its weight inside VASP's PAW spheres, and another division would give other shares.", "zero_of_the_shifts": "The blank only adds HfO₂ to HfO₂, which should shift nothing, yet its vacuum step lies 0.26 ± 0.05 V from that of the stack with no layer, for an unknown cause. So the zero of these shifts is unsure by about that much, and those from the blank were mostly more negative than the measured ones.", "threshold_shift_of_all_cells_V": {"mean": -1.198, "standard_error": 0.086, "cells": 127, "mean_from_the_stack_with_no_layer": -0.934}, "r2SCAN": {"vacuum_step_hafnia_less_silica_eV": 1.823, "slab_gap_eV": 2.389, "highest_filled_state_shares": {"Si": 0.0, "O": 0.9, "Hf": 0.06, "Ba": 0.04, "Eu": 0.0}, "lowest_empty_state_shares": {"Si": 0.33, "O": 0.59, "Hf": 0.0, "Ba": 0.06, "Eu": 0.01}, "threshold_shift_V": -3.915, "largest_force_left_eV_per_angstrom": 0.136, "dopants": {"Ba": {"effective_coordination_number": 5.26, "oxygen_bond_angstrom": 2.673, "share_of_its_oxygens_on_Si": 0.64, "share_of_its_oxygens_on_Hf": 0.43}, "Eu": {"effective_coordination_number": 4.04, "oxygen_bond_angstrom": 2.205, "share_of_its_oxygens_on_Si": 0.88, "share_of_its_oxygens_on_Hf": 0.12}}, "Si_O_Si_bridges": 41, "oxygens_on_one_Si": 14, "O_O_bonds": 0}, "structure_from_the_learned_potentials": {"cell_angstrom": [10.5, 10.5, 30.0], "elements": "Si O Si Si Si O O O O Si O O Si O O O O O Si O O Si O O Si Si O Si O Si O O O O Si O O Si O Si O O O Si Si O Si Si Si O Si O O O Si O O O O O O O O Si O O O O O Si O O O Hf Hf Hf Hf Hf Hf O Hf O Hf O O O O O Hf Hf O O O O Hf O O O Hf O O O O O Hf O O O O Hf Hf Hf Hf O O O O O O O O Hf O Hf O O O Hf O O O O Hf O O O O Hf O Hf O O Hf O O O Ba Ba O Eu O Ba Ba Ba O Eu Ba O O O O", "tags": "11110110001110111110001100100110001001000111100100111100011001000011011112122121111121212221122221111212121121221211221111211221112211222222122211111111111111111", "positions_angstrom": [[6.697, 0.699, 13.573], [8.122, 0.973, 12.794], [6.051, 9.069, 11.392], [2.026, 6.907, 9.561], [8.864, 7.868, 6.537], [10.214, 2.122, 12.094], [9.649, 4.204, 10.477], [5.533, 2.681, 6.874], [7.373, 4.471, 6.234], [2.384, 2.802, 9.09], [6.797, 10.351, 14.95], [8.805, 1.148, 10.031], [5.04, 6.73, 13.278], [10.433, 10.126, 8.765], [4.956, 9.792, 10.3], [1.022, 5.641, 9.403], [5.952, 10.206, 12.505], [3.346, 1.646, 9.875], [7.755, 7.468, 9.622], [9.747, 3.645, 5.586], [7.304, 3.575, 8.679], [9.928, 2.061, 5.966], [5.765, 7.664, 12.099], [10.134, 10.079, 11.806], [4.35, 5.27, 8.994], [6.373, 3.944, 7.385], [1.928, 7.545, 10.991], [0.784, 9.171, 7.753], [3.167, 4.187, 8.875], [1.062, 5.13, 13.922], [0.977, 4.35, 12.407], [6.188, 0.344, 5.856], [8.029, 0.079, 7.701], [1.421, 7.861, 8.439], [0.256, 3.432, 11.33], [2.064, 2.247, 7.627], [4.922, 0.519, 8.208], [6.526, 3.467, 10.207], [10.311, 8.581, 6.616], [8.949, 4.845, 6.367], [3.718, 6.763, 9.074], [7.453, 8.852, 10.501], [5.93, 2.067, 13.785], [9.898, 5.358, 9.406], [4.776, 0.865, 9.796], [1.906, 10.106, 7.07], [2.13, 1.106, 6.493], [9.23, 0.859, 11.614], [5.07, 1.144, 6.708], [5.334, 5.141, 7.726], [1.967, 0.949, 15.732], [2.585, 8.915, 13.094], [5.887, 1.91, 10.248], [9.086, 6.634, 10.013], [7.746, 10.481, 6.095], [3.649, 1.097, 5.91], [9.071, 6.394, 5.862], [5.698, 5.321, 13.627], [5.195, 4.495, 10.179], [9.815, 1.931, 7.595], [0.899, 1.515, 5.495], [0.509, 0.255, 15.284], [9.45, 4.824, 7.924], [9.256, 0.728, 8.534], [8.181, 7.773, 8.022], [7.981, 8.925, 5.656], [3.596, 6.404, 12.533], [7.344, 3.696, 11.491], [8.751, 1.072, 5.378], [2.328, 7.425, 12.594], [6.326, 6.846, 9.418], [1.234, 2.875, 10.158], [8.844, 6.424, 20.987], [7.104, 9.198, 24.193], [5.558, 7.735, 18.993], [8.854, 6.614, 23.094], [5.351, 1.362, 23.091], [3.721, 5.201, 20.394], [5.351, 6.611, 23.095], [7.273, 9.036, 18.767], [7.083, 5.194, 20.543], [5.385, 3.091, 17.307], [9.059, 2.496, 19.058], [7.199, 1.451, 18.959], [1.85, 10.493, 24.562], [8.628, 3.914, 20.409], [0.106, 5.205, 22.614], [4.831, 8.455, 17.362], [0.103, 9.2, 24.193], [1.851, 6.612, 23.098], [0.099, 10.454, 22.609], [1.854, 1.194, 20.891], [1.863, 5.93, 20.91], [3.6, 10.45, 22.607], [0.102, 3.948, 24.195], [7.103, 2.475, 22.803], [1.85, 2.799, 24.619], [5.381, 6.426, 21.003], [8.866, 7.66, 19.127], [7.104, 6.379, 18.928], [0.505, 3.424, 19.613], [8.853, 8.049, 24.62], [0.011, 1.049, 18.802], [5.351, 10.49, 24.564], [7.18, 10.391, 20.409], [0.103, 7.731, 22.803], [3.252, 3.573, 19.275], [2.873, 10.192, 16.224], [8.85, 10.491, 24.568], [3.566, 10.318, 20.557], [8.853, 1.363, 23.093], [3.602, 9.198, 24.192], [0.076, 10.162, 20.369], [1.852, 8.052, 24.622], [5.398, 1.115, 20.973], [5.223, 9.147, 20.365], [7.104, 10.448, 22.608], [3.601, 7.724, 22.806], [1.955, 9.193, 20.27], [10.259, 6.126, 18.896], [1.152, 6.714, 13.449], [5.225, 2.367, 19.006], [0.102, 2.482, 22.8], [1.878, 2.108, 18.906], [9.173, 3.71, 17.494], [7.103, 7.725, 22.804], [8.849, 5.24, 24.565], [10.054, 5.488, 16.839], [8.893, 1.128, 20.912], [9.043, 7.232, 16.966], [5.352, 2.798, 24.618], [3.598, 5.198, 22.612], [0.014, 5.094, 20.522], [5.561, 3.947, 20.253], [7.1, 5.199, 22.61], [3.601, 2.475, 22.804], [5.35, 5.24, 24.567], [3.601, 3.947, 24.195], [8.854, 2.799, 24.621], [1.849, 1.364, 23.09], [3.945, 6.403, 18.859], [5.352, 8.05, 24.618], [7.102, 3.946, 24.193], [1.852, 5.242, 24.574], [1.873, 2.081, 16.897], [2.532, 1.439, 14.254], [5.361, 8.306, 7.785], [7.778, 3.932, 13.878], [10.282, 9.0, 18.687], [1.201, 0.012, 13.22], [8.839, 9.096, 20.742], [8.886, 9.834, 16.479], [2.022, 8.079, 17.811], [3.95, 3.385, 12.852], [1.424, 5.84, 16.819], [4.772, 9.467, 15.522], [3.89, 4.958, 16.481], [3.662, 0.954, 18.892], [2.425, 4.554, 14.483], [4.774, 7.579, 14.602], [10.177, 4.964, 14.761]]}, "structure_after_r2SCAN": {"cell_angstrom": [10.5, 10.5, 30.0], "elements": "Si O Si Si Si O O O O Si O O Si O O O O O Si O O Si O O Si Si O Si O Si O O O O Si O O Si O Si O O O Si Si O Si Si Si O Si O O O Si O O O O O O O O Si O O O O O Si O O O Hf Hf Hf Hf Hf Hf O Hf O Hf O O O O O Hf Hf O O O O Hf O O O Hf O O O O O Hf O O O O Hf Hf Hf Hf O O O O O O O O Hf O Hf O O O Hf O O O O Hf O O O O Hf O Hf O O Hf O O O Ba Ba O Eu O Ba Ba Ba O Eu Ba O O O O", "tags": "11110110001110111110001100100110001001000111100100111100011001000011011112122121111121212221122221111212121121221211221111211221112211222222122211111111111111111", "positions_angstrom": [[6.873, 0.844, 13.52], [8.192, 1.185, 12.649], [6.141, 9.133, 11.422], [2.033, 6.922, 9.57], [8.864, 7.868, 6.537], [10.377, 2.146, 12.077], [9.625, 4.172, 10.442], [5.533, 2.681, 6.874], [7.373, 4.471, 6.234], [2.384, 2.802, 9.09], [7.19, 10.561, 14.887], [8.863, 1.197, 10.019], [5.136, 6.844, 13.304], [10.433, 10.126, 8.765], [5.014, 9.855, 10.356], [1.013, 5.664, 9.423], [6.1, 10.244, 12.563], [3.344, 1.641, 9.864], [7.762, 7.48, 9.625], [9.747, 3.645, 5.586], [7.304, 3.575, 8.679], [9.928, 2.061, 5.966], [5.912, 7.718, 12.111], [10.203, 10.119, 11.826], [4.35, 5.27, 8.994], [6.373, 3.944, 7.385], [1.999, 7.629, 10.96], [0.784, 9.171, 7.753], [3.167, 4.187, 8.875], [1.165, 5.284, 13.854], [0.964, 4.518, 12.329], [6.188, 0.344, 5.856], [8.029, 0.079, 7.701], [1.421, 7.861, 8.439], [0.289, 3.509, 11.325], [2.064, 2.247, 7.627], [4.922, 0.519, 8.208], [6.562, 3.511, 10.246], [10.311, 8.581, 6.616], [8.949, 4.845, 6.367], [3.718, 6.763, 9.074], [7.488, 8.895, 10.447], [5.996, 2.134, 13.768], [9.892, 5.356, 9.413], [4.797, 0.899, 9.806], [1.906, 10.106, 7.07], [2.13, 1.106, 6.493], [9.35, 0.921, 11.584], [5.07, 1.144, 6.708], [5.334, 5.141, 7.726], [2.356, 1.322, 15.631], [2.75, 9.056, 13.007], [5.905, 1.954, 10.23], [9.081, 6.632, 10.014], [7.746, 10.481, 6.095], [3.649, 1.097, 5.91], [9.071, 6.394, 5.862], [5.766, 5.428, 13.681], [5.206, 4.512, 10.171], [9.815, 1.931, 7.595], [0.899, 1.515, 5.495], [0.823, 0.765, 15.263], [9.45, 4.824, 7.924], [9.256, 0.728, 8.534], [8.181, 7.773, 8.022], [7.981, 8.925, 5.656], [3.719, 6.553, 12.495], [7.319, 3.785, 11.564], [8.751, 1.072, 5.378], [2.445, 7.562, 12.555], [6.327, 6.859, 9.426], [1.233, 2.932, 10.129], [9.589, 6.911, 20.79], [7.858, 9.694, 23.975], [6.234, 8.161, 18.877], [9.608, 7.11, 22.876], [6.105, 1.858, 22.874], [4.479, 5.625, 20.182], [6.106, 7.107, 22.877], [7.935, 9.482, 18.67], [7.832, 5.638, 20.356], [6.122, 3.493, 16.991], [9.799, 2.959, 18.957], [7.947, 1.884, 18.753], [2.604, 10.989, 24.345], [9.403, 4.398, 20.283], [0.861, 5.701, 22.397], [5.424, 8.982, 17.322], [0.857, 9.696, 23.976], [2.606, 7.108, 22.881], [0.853, 10.95, 22.392], [2.626, 1.711, 20.688], [2.617, 6.379, 20.655], [4.354, 10.945, 22.39], [0.857, 4.444, 23.978], [7.857, 2.971, 22.586], [2.604, 3.294, 24.401], [6.11, 6.876, 20.782], [9.543, 8.148, 19.02], [7.822, 6.851, 18.78], [1.251, 3.93, 19.369], [9.608, 8.545, 24.403], [0.748, 1.529, 18.657], [6.106, 10.986, 24.346], [7.886, 10.874, 20.247], [0.857, 8.227, 22.586], [3.998, 4.02, 19.02], [3.161, 10.506, 16.134], [9.604, 10.987, 24.35], [4.31, 10.807, 20.35], [9.608, 1.859, 22.875], [4.357, 9.694, 23.974], [0.794, 10.635, 20.194], [2.606, 8.548, 24.404], [6.135, 1.609, 20.739], [5.914, 9.598, 20.222], [7.858, 10.944, 22.39], [4.356, 8.22, 22.588], [2.676, 9.717, 20.084], [10.934, 6.611, 18.692], [1.256, 6.865, 13.378], [5.975, 2.819, 18.728], [0.856, 2.978, 22.583], [2.603, 2.555, 18.753], [9.681, 4.185, 17.422], [7.857, 8.221, 22.587], [9.603, 5.736, 24.347], [10.465, 5.964, 16.706], [9.62, 1.615, 20.723], [9.574, 7.748, 16.848], [6.106, 3.294, 24.4], [4.352, 5.693, 22.394], [0.755, 5.579, 20.316], [6.334, 4.416, 19.94], [7.854, 5.695, 22.392], [4.355, 2.971, 22.586], [6.104, 5.736, 24.35], [4.355, 4.443, 23.977], [9.608, 3.295, 24.403], [2.604, 1.86, 22.872], [4.677, 6.779, 18.629], [6.107, 8.546, 24.401], [7.856, 4.442, 23.975], [2.606, 5.737, 24.357], [2.508, 2.528, 16.713], [2.884, 1.646, 14.086], [5.342, 8.333, 7.846], [7.791, 4.043, 14.198], [10.96, 9.471, 18.543], [1.389, 0.224, 13.198], [9.549, 9.596, 20.589], [9.246, 10.338, 16.495], [2.598, 8.346, 17.74], [4.113, 3.535, 12.762], [1.814, 6.282, 16.444], [5.088, 9.748, 15.4], [4.125, 5.096, 16.319], [4.407, 1.433, 18.671], [2.531, 4.641, 14.325], [4.885, 7.723, 14.608], [10.294, 5.177, 14.712]]}, "run_times": ["melt and quench of 2 cells with the learned potential PET-MAD, 64 runs (161 atoms): 1,944 to 5,264 s each on 4 vCPUs (AMD EPYC, Intel Xeon).", "r²SCAN relaxation in VASP, 128 runs (161 atoms): 1,142 to 6,429 s each on 16 vCPUs (AMD EPYC, Intel Xeon).", "HSE06 single point in VASP, 4 runs (161 atoms): 1,401 to 2,580 s each on 16 vCPUs (AMD EPYC)."]}